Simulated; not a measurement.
{"step": "Mo(CH2CHCH2)(CO)2* → Mo(CH2CHCH2)(CO)* + CO*", "face": "Mo(110)", "about": "Part of a network of reactions for the thermal atomic layer deposition of Mo on itself. The slab was cut from the crystal at rev-vdW-DF2's lattice (a = 3.149 Å), and is 6.7 Å thick, with its lowest 50% of atoms held. In rev-vdW-DF2's tests of this slab with Cl, CO and an adatom, a finer k-mesh than the energies' moved an energy of adsorption by up to 0.03 eV (1.5%), a wider cell (where the site was the same) by 0.02 eV (0.8%), and more held layers by 0.02 eV (0.9%), where the percentages are of those energies' mean size. ", "method": "Plane-wave PAW DFT in our DFT code. rev-vdW-DF2 made the structures and vibrations, from starts that learned potentials proposed, and r²SCAN+rVV10, optB88-vdW and RPBE are single points on those structures. optB88-vdW is close kin to rev-vdW-DF2, so their agreement shows little, and RPBE has no dispersion, so it binds large fragments too weakly. A star marks what is adsorbed. Each fragment is alone in its cell on a clean face, where a film that grows is crowded and rough. Energies are electronic, with no zero-point energy unless they say so. The slab is Mo64, with its lowest 32 atoms held, in a cell of 1.12 nm² by 25 Å, with a dipole correction. Its k-mesh is 2×2 shifted for structures and 3×3 for energies, which are extrapolated from a Gaussian smearing of 0.2 eV. Each energy had a search for lower electronic states. rev-vdW-DF2's also tested for a magnet, and the other methods have spin only where it found one. Wavenumbers are with the slab held still, so by the reduced mass the stretch of a bond to one of its atoms is too low, by up to about half where that atom is much the lighter. Reactants and products are each at their lowest found, and apart, from runs that aren't among those timed here. Atoms count as bonded within 1.22 times the sum of their covalent radii plus 0.1 Å, and hollows of different stacking aren't told apart.", "search": "The learned potential PET-MAD began 18 scans and 40 guesses with the bonds half made, and refined the lowest, which it also tried at 24 other places. Another learned potential climbed from 32 copies of the lowest tops. DFT tried 3 of the lowest paths, and a lower one may exist. Moves between sites and conformers are taken to be faster than the step. One calculator jumped between all these structures, which is the likely cause of any warning on its trajectory's energy.", "known_errors": ["Against 15 barriers of small molecules on Ru, Rh, Ir and NiAl, derived from measurements (three are those of functionals that match molecular beams, one of them RPBE), the mean absolute error was 0.41 eV (46% of the mean size) in rev-vdW-DF2, 0.50 (55%) in r²SCAN+rVV10, 0.35 (39%) in optB88-vdW and 0.16 (18%) in RPBE. On average rev-vdW-DF2 put the 7 from the gas 0.56 eV (77%) too low, the 5 splittings on the surface 0.29 eV (31%) too low and the 3 recombinations 0.28 eV (22%) too high. In rev-vdW-DF2, 29 differences between them of over 0.2 eV (0.87 on average) were 58% off, and 86% had the right sign. So rev-vdW-DF2 missed our pass mark (0.2 eV and 25%, with differences under 50% off and 85% right in sign). RPBE met it. Trends between faces are barely tested. No measured case had a halogen, a precursor or a large ligand, or was on Mo or a silicide.", "In all 26 whole reactions that were checked against tabulated enthalpies (of metal halides, carbonyls and RuO₄), all four methods put the way from the gaseous precursor to the film too far uphill, by a mean 1.6 to 1.9 eV a molecule (47% to 57% of the mean size). Their spread doesn't show this error, and how it's shared among the steps is unknown.", "A random 162 steps were searched again on PET-MAD alone, about three times as hard and from another seed. In rev-vdW-DF2 its top was over 0.1 eV lower (about 14% of a typical barrier) in 24, and that much higher in 11. Only 10 of the lower ones were converged saddles that lead to the products, and those were at most 0.5 eV lower.", "As a test of the program alone, VASP made r²SCAN+rVV10 single points on the same structures for 1099 steps of smaller fragments without spin. Its barriers differed from our DFT code's by a mean 0.004 eV (0.6% of their mean size), and by at most 0.03."], "outcome": "The top is a saddle that was converged on DFT's forces, with a negative curvature along its mode. DFT relaxations from its two sides gave the structures before and after it. Those could stop at 0.05 eV/Å, so either may be a shelf and no true minimum.", "top_above_the_reactants_eV": {"r²SCAN+rVV10": 0.39, "optB88-vdW": 0.21, "RPBE": 0.02}, "reaction_energy_eV": {"rev-vdW-DF2": 0.08, "r²SCAN+rVV10": 0.08, "optB88-vdW": 0.02, "RPBE": -0.15, "range": "0.23 eV, of values near zero (0.06 eV without RPBE)", "signs": "differ, but only by RPBE's"}, "rates": {"about": "By transition-state theory, at kT/h over the highest in free energy of the top and the two sides, with no tunnelling, diffusion or count of equivalent paths. Where two fragments meet, a constant is per site, and is to be multiplied by both coverages. The adsorbate's atoms vibrate harmonically on a rigid slab, with imaginary modes and those under 50 cm⁻¹ raised to that, which understates the entropy of what is loosely bound.", "°C": [200, 300, 400], "forward": {"rev-vdW-DF2_zero_point_change_to_the_top_eV": 0.0, "rev-vdW-DF2_prefactor_over_the_top_at_300_°C_per_s": "3.2e+13", "log10_rate_constant_per_s": {"rev-vdW-DF2": [10.0, 10.7, 11.1], "r²SCAN+rVV10": [9.3, 10.1, 10.6], "optB88-vdW": [11.1, 11.6, 11.9], "RPBE": [13.0, 13.1, 13.1], "range": [3.7, 3.0, 2.5], "range_without_RPBE": [1.8, 1.5, 1.3]}}, "backward": {"rev-vdW-DF2_zero_point_change_to_the_top_eV": 0.01, "rev-vdW-DF2_prefactor_over_the_top_at_300_°C_per_s": "4.0e+12", "log10_rate_constant_per_s": {"rev-vdW-DF2": [9.9, 10.4, 10.7], "r²SCAN+rVV10": [9.2, 9.8, 10.2], "optB88-vdW": [10.4, 10.8, 11.1], "RPBE": [10.5, 10.8, 11.1], "range": [1.3, 1.0, 0.9], "range_without_RPBE": [1.2, 1.0, 0.9]}}}, "in_rev-vdW-DF2": {"apart": {"Mo(CH2CHCH2)(CO)2*": "Mo to 4 Mo; C to 3 Mo (×3); H to 1 Mo (×2); C to 1 Mo; O to 1 Mo; O to 2 Mo", "Mo(CH2CHCH2)(CO)*": "Mo to 4 Mo; C to 1 Mo; C to 3 Mo (×2); H to 1 Mo (×2); O to 1 Mo", "CO*": "C to 2 Mo; O to 1 Mo"}, "along_the_path": {"before": {"eV_against_the_top_on_the_structures_mesh": -0.31, "parting_Mo1–C10_Å": 2.34, "bonded": "Mo to 4 Mo; C to 3 Mo (×3); H to 1 Mo; C to 1 Mo; O to 1 Mo"}, "top": {"eV_against_the_top_on_the_structures_mesh": 0.0, "parting_Mo1–C10_Å": 3.24, "bonded": "Mo to 4 Mo; C to 3 Mo (×2); H to 1 Mo (×2); C to 1 Mo (×2); O to 1 Mo"}, "after": {"eV_against_the_top_on_the_structures_mesh": -0.1, "parting_Mo1–C10_Å": 3.98, "bonded": "Mo to 4 Mo; C to 3 Mo (×2); H to 1 Mo (×2); C to 1 Mo; C to 2 Mo; O to 1 Mo"}}, "at_the_top": {"bonds_to_the_slab_Å": {"Mo1–Mo(s)": [2.45, 2.56, 2.87, 2.99], "C2–Mo(s)": [2.31, 2.35, 2.44], "H3–Mo(s)": [2.13], "H4–Mo(s)": [2.12], "C5–Mo(s)": [2.39], "C10–Mo(s)": [2.03], "C12–Mo(s)": [2.14, 2.3, 2.31], "O13–Mo(s)": [2.05]}, "own_bonds_Å": {"C2–H4": 1.14, "Mo1–C5": 2.46, "C2–C5": 1.5, "Mo1–C7": 2.14, "C5–C7": 1.45, "C10–O11": 1.17, "Mo1–C12": 2.11, "C12–O13": 1.33}, "bader_charge_e": -1.96, "bader_charges_e": {"Mo1": 0.66, "C2": -0.46, "C5": -0.23, "C7": -0.28, "C10": 0.63, "O11": -1.14, "C12": -0.19, "O13": -1.05}, "work_function_eV": {"clean": 4.84, "with_it": 4.61}, "d_band_centre_of_the_bonded_atoms_when_clean_eV": -0.21, "largest_move_of_a_slab_atom_Å": 0.22, "wavenumbers_cm-1": "53i 42 100 138 145 155 192 238 250 275 330 337 342 366 373 386 390 455 483 508 552 654 769 856 882 1004 1069 1125 1127 1168 1262 1305 1379 1821 2514 2571 2971 2999 3051", "structure_Å": "Mo1 0.00 0.00 1.96; C2 -1.57 3.05 1.77; H3 -2.43 3.71 2.11; H4 -0.62 3.62 2.07; C5 -1.61 1.77 2.54; H6 -2.62 1.43 2.81; C7 -0.56 1.42 3.48; H8 -0.87 0.88 4.38; H9 0.24 2.15 3.64; C10 3.07 1.05 2.00; O11 2.84 0.92 3.15; C12 0.49 -2.01 1.56; O13 0.33 -3.19 2.15; Mo(s) -1.82 1.33 0.20; Mo(s) -1.02 -1.26 -0.02; Mo(s) 0.96 1.23 0.08; Mo(s) 1.86 -1.35 0.05; Mo(s) -2.81 3.90 0.02; Mo(s) 0.00 3.80 0.05; Mo(s) 3.64 1.24 0.07; Mo(s) 0.00 -3.80 0.22"}}, "run_times": ["a search for a fragment's poses with the learned potential PET-MAD (77 atoms): 668 s on 16 vCPUs (AMD EPYC).", "a search for a step's saddles with the learned potential PET-MAD (77 atoms): 815 s on 16 vCPUs (AMD EPYC).", "rev-vdW-DF2 search for a saddle and its ends in our DFT code, with the learned potential PET-MAD choosing the steps, 3 runs (77 atoms): 669 to 4,333 s each on 16 vCPUs (AMD EPYC, Intel Xeon).", "rev-vdW-DF2 relaxation of a slab in our DFT code (64 atoms): 29 s on 16 vCPUs (AMD EPYC).", "rev-vdW-DF2 single point on a slab in our DFT code, with a search for lower electronic states, 3 runs (64 to 77 atoms): 20 to 418 s each on 16 vCPUs (AMD EPYC).", "r²SCAN+rVV10 single point on a slab in our DFT code, with a search for lower electronic states, 2 runs (64 to 77 atoms): 166 to 240 s each on 16 vCPUs (AMD EPYC).", "optB88-vdW single point on a slab in our DFT code, with a search for lower electronic states, 2 runs (64 to 77 atoms): 41 to 91 s each on 16 vCPUs (AMD EPYC).", "RPBE single point on a slab in our DFT code, with a search for lower electronic states, 2 runs (64 to 77 atoms): 45 to 78 s each on 16 vCPUs (AMD EPYC).", "searches for saddles and their ends with a learned potential, and not DFT (77 atoms): 18 s on one shared H100.", "rev-vdW-DF2 relaxation of a held top in our DFT code, with the learned potential PET-MAD choosing the steps (77 atoms): 138 s on 16 vCPUs (AMD EPYC).", "rev-vdW-DF2 force constants of an adsorbate by finite differences in our DFT code, 3 runs (77 atoms): 555 to 744 s each on 16 vCPUs (AMD EPYC)."]}